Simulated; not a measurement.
{"formula": "Hf2IrB2", "space_group": "P4/mbm", "property": "relaxed structure and formation energy", "method": {"name": "r²SCAN", "program": "dft", "known_error": "On alloys and other crystals with few anions or none in our tests, it missed measured formation enthalpies by 0.05 eV per atom and volumes by 1.5% on average. Its competing phases and elements may have used any of our builds. Put on one zero, their energies agreed within 0.13 meV per atom in nine of ten, but about one magnetic run in fifty ended in another state."}, "notes": ["A learned potential took the relaxation's first steps, and DFT finished it. No distortion of lower symmetry was looked for, except any that an order of spins or orbitals brings, so the crystal may be unstable against one.", "The values with spin–orbit coupling rest on a further run, with no atom moved. All the others leave it out.", "The hull is built from a list of measured and predicted phases of these elements, in the same method. Most of those were relaxed by a learned potential and then loosely by DFT, which in a few left the potential's cell as it was.", "In our tests the cohesive energies of 22 transition metals missed by 0.4 eV per atom on average, and a compound carries its elements' errors in proportion.", "The states at the Fermi level are averaged over about 0.1 eV.", "The formation energy is relative to hcp Hf, fcc Ir and α-rhombohedral B.", "Our list of phases has no other structure of this formula, so none was compared."], "structure": {"cell": {"a": 5.974, "c": 3.597}, "sites": [["Hf", "4g", 0.1777, 0.6777, 0], ["Ir", "2b", 0, 0, 0.5], ["B", "4h", 0.3885, 0.8885, 0.5]], "relaxed_in": "r²SCAN", "before_relaxation": {"source": "a calculated one from the Alexandria database", "space_group": "P4/mbm", "cell": {"a": 5.995, "c": 3.612}, "sites": [["Hf", "4g", 0.1781, 0.6781, 0], ["Ir", "2b", 0, 0, 0.5], ["B", "4h", 0.3892, 0.8892, 0.5]]}}, "values": {"formation_energy_eV_per_atom": -0.989, "energy_above_hull_meV_per_atom": 74, "cohesive_energy_eV_per_atom": 7.43, "band_gap_eV": 0.0, "states_at_fermi_level_per_eV_per_atom": 0.34, "unenhanced_sommerfeld_coefficient_mJ_per_K2_per_mol_of_atoms": 0.81, "density_g_per_cm3": 14.77, "volume_Å3_per_atom": 12.84, "magnetic_order": "none", "formation_energy_with_spin_orbit_eV_per_atom": -0.996, "band_gap_with_spin_orbit_eV": 0.0, "states_at_fermi_level_with_spin_orbit_per_eV_per_atom": 0.35, "dimensions_of_bonding": 3, "is_polar": false, "nearest_neighbours_Å": {"B–B": 1.88, "Ir–B": 2.41, "Hf–B": 2.53}, "neighbours": {"Hf": "6 B at 2.53 Å, 4 Ir at 2.84 Å and 7 Hf (1 at 3.00, 4 at 3.11 and 2 at 3.60 Å)", "Ir": "4 B at 2.41 Å and 8 Hf at 2.84 Å", "B": "1 B at 1.88 Å, 2 Ir at 2.41 Å and 6 Hf at 2.53 Å"}, "shortest_distances_of_other_pairs_Å": {"Ir–Ir": 3.6}, "lowest_mixture_of_other_formulas": [{"formula": "HfB2", "space_group": "P6/mmm", "share_of_atoms": 0.6, "formation_energy_eV_per_atom": -1.07, "structure_is_from": "the Materials Project"}, {"formula": "HfIr", "space_group": "Cmcm", "share_of_atoms": 0.4, "formation_energy_eV_per_atom": -1.053, "structure_is_by_analogy": true}], "energy_above_that_mixture_meV_per_atom": 74}, "notes_on_the_results": {"notes": ["No lower state came from starting with parallel or opposed spins."]}, "run_times": {"relaxation_and_ground_state": ["The learned potential PET-MAD, first guess at the structure, which DFT may not use (10 atoms): 13 s on 4 vCPUs (AMD EPYC).", "r²SCAN single point, 9 runs (10 atoms): from 6 s (250 k-points, light settings) to 13 s (648 k-points) on 4 vCPUs (AMD EPYC), summing to 86 s.", "r²SCAN single point, 4 runs (20 atoms, spin-polarised, light settings): from 10 s (150 k-points) to 23 s (126 k-points) on 16 vCPUs, summing to 63 s.", "r²SCAN relaxation (10 atoms, 300 k-points, 6 steps): 15 s on 4 vCPUs (AMD EPYC).", "r²SCAN relaxation (10 atoms, 648 k-points, 4 steps): 10 s on 16 vCPUs (AMD EPYC).", "r²SCAN single point with band energies (10 atoms, 350 k-points, bands at 165 k-points): 8 s on 16 vCPUs (AMD EPYC).", "r²SCAN single point with density of states (10 atoms, 200 k-points, 1,600-point k-mesh for the density of states): 14 s on 4 vCPUs (AMD EPYC).", "r²SCAN+SOC single point with density of states (10 atoms, 200 k-points, 1,600-point k-mesh for the density of states): 22 s on 16 vCPUs (AMD EPYC).", "Together these used 36 vCPU-minutes."]}}